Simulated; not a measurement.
{"formula": "BiScS3", "space_group": "P2_1/m", "property": "point defect", "of": {"defect": "F on S's site", "site": ["S", "2e", 0.5184, 0.25, 0.3557]}, "method": {"name": "r²SCAN+rVV10 supercell at one k-point, searched from several starting structures in PBEsol, corrected for its size, and set against HSE06's band edges", "program": "VASP 6.6.1, with our DFT code for the band edges and the permittivity, and pydefect 0.10.1 for the correction"}, "notes": ["Only the nearest neighbours are listed, so longer bonds may be left out.", "The remaining notes are on the crystal's structure and ground state.", "Without spin–orbit coupling, the gap in r²SCAN+rVV10 of a compound of Pb, Bi or Po can be far wider than the real one, as it is in PbTe and Bi₂Te₃.", "With spin–orbit coupling a gap in r²SCAN+rVV10 is usually too narrow, so it needn't be nearer the real one than the gap without."], "caution": "Some of these results are doubtful; see the notes after them.", "values": {"host_band_gap_eV": 1.81, "stable_charges": [1, 0], "transition_levels": [{"charges": "+1/0", "above_valence_band_eV": 1.8, "below_conduction_band_eV": 0.01, "kind": "shallow donor"}], "formation_energy_with_fermi_level_at_valence_band_top_eV": {"+1": -0.23, "0": 1.57}, "formation_energy_with_fermi_level_in_mid_gap_eV": 0.68, "growth_for_these_energies": {"favours_the_defect": "most", "chemical_potentials_from_elements_at_0_K_eV": {"F": -4.24, "S": -0.76}, "in_equilibrium_with": ["the phases into which the crystal would decompose, in its place", "elemental Bi", "solid Bi₂S₃ from the Materials Project", "solid Sc₂S₃ from the Materials Project", "solid ScF₃ from the Materials Project"]}}, "structure": {"cell": {"a": 6.365, "b": 3.831, "c": 10.6, "beta": 103.85}, "sites": [["Bi", "2e", 0.1316, 0.25, 0.1599], ["Sc", "2e", 0.2622, 0.25, 0.5174], ["S", "2e", 0.5184, 0.25, 0.3557], ["S", "2e", 0.7262, 0.25, 0.9698], ["S", "2e", 0.9536, 0.25, 0.6301]], "relaxed_in": "r²SCAN+rVV10", "starting_structure": "a calculated one from the Alexandria database"}, "ground_state": {"method": "r²SCAN+rVV10", "program": "our DFT code", "energy_above_hull_meV_per_atom": 50, "magnetic_order": "none"}, "notes_on_the_results": {"notes": ["Charges from +1 to −1 were calculated, in a supercell of 50 atoms whose images lie 10.0 Å apart. There, at one mean-value k-point, away from Γ, VASP relaxed twelve defect structures with PBEsol, and then, with r²SCAN+rVV10, the best at each charge that the defect held. A relaxation stops, often at its first step in the second functional, once it is predicted to gain under 4 meV more in the first or 8 meV in the second, and that gain is counted. One that runs out of steps may have up to 50 meV left. The size correction (after Kumagai and Oba) uses a static permittivity of 13 to 47 by axis. Of three sites it is on the one that is lowest at a charge of +1, by 0.17 and 0.40 eV in PBEsol. Its other charges were started only there, and on another site its levels may differ.", "Aligned by the mean electrostatic potential, HSE06's valence-band top lies 0.22 eV below r²SCAN+rVV10's, and its conduction-band bottom 0.24 eV above r²SCAN+rVV10's, whose gap is 1.35 eV with the supercell's settings. These values leave out spin–orbit coupling, which narrows the ground state's gap by 0.29 eV. Unless it is said below, a deep level stays put while those edges move, so its depth changes by that edge's shift.", "The level (+1/0) is shallow: no deeper state of its electron was found by a search that began in PBEsol, and a hydrogen-like model with a calculated band mass of 0.66 free-electron masses binds it by roughly 0.014 eV.", "At a charge of +1, it has 3 Sc at 2.21 to 2.31 Å, where S had 3 Sc at 2.55 to 2.63 Å and 1 Bi at 2.82 Å (of which 1 Bi is now 3.75 Å away), and lies 0.7 Å off the site.", "These energies put the crystal 50 meV per atom above its competing phases of other formulas, so it is taken as level with them, which narrows the chemical potentials' range or fixes them.", "At a charge of −1 the extra electrons spread widely from each of the search's usual starting structures that settled in PBEsol, whose conduction band lies too low. So four distorted starting structures were relaxed again at a k-point where that band lies 0.54 eV higher. None gave a settled structure with those electrons localised in the gap. A DX centre isn't ruled out.", "F₂ is taken as no richer than at 1000 K and 1 bar, and all else is at 0 K. With the Fermi level less than 0.23 eV above the valence-band top its energy is below zero, so it would form until it had pushed the Fermi level back."], "on_the_method": {"known_error": "Twenty donors' levels were 0.15 eV from measured ones on average, but the seven deeper than 0.1 eV were 0.4 off and the worst 1.4; formation energies were 0.5 eV off for Schottky and Frenkel pairs, nearly all in halides, and a like calculation of neutral oxygen vacancies was 0.8 eV off."}}, "run_times": {"this_property": ["Our DFT code, r²SCAN single point, 2 runs (10 atoms): 9 s (36 k-points) and 20 s (150 k-points) on 4 vCPUs (AMD EPYC).", "Our DFT code, r²SCAN single point with band energies (10 atoms, 36 k-points, bands at 101 k-points): 8 s on 16 vCPUs (AMD EPYC).", "Our DFT code, r²SCAN single point with band energies, 2 runs (10 atoms, 36 k-points): 10 s (bands at 24 k-points) and 13 s (bands at 10 k-points) on 4 vCPUs (AMD EPYC).", "Our DFT code, HSE06 single point with band energies (10 atoms, 60 k-points, bands at 1 k-point): 2.0 min on 16 vCPUs (AMD EPYC).", "Our DFT code, r²SCAN single point with band energies (10 atoms, 80 k-points, bands at 4 k-points): 11 s on 4 vCPUs (AMD EPYC).", "Our DFT code, r²SCAN DFPT Γ-point phonons, permittivity and Born charges with their ground state (10 atoms, 60 k-points, further k-points of its own for the field's response): 32 s on 16 vCPUs (AMD EPYC).", "pydefect, finite-size charge corrections, 11 runs: 3 s each on 4 vCPUs (AMD EPYC), summing to 33 s.", "Its runs, timed or not, include those on the perfect crystal, and any on an element, but not those behind its hull of competing phases."]}}